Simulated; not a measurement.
{"formula": "NbCo4Au", "space_group": "F-43m", "property": "optical response and colour of a metal", "method": {"name": "r²SCAN", "program": "dft", "known_error": "In our tests on 21 metals, its reflectance near 633 nm missed the measured one by 4 percentage points in the median, but by 19 to 28 in copper, TiN and AuAl₂, and in an earlier test by 38 in VN."}, "notes": ["The spectrum is that of independent particles, without local fields or spin–orbit coupling. The free electrons' damping isn't calculated, but taken as 0.1 eV. The transitions between bands are smeared by 0.1 eV, and their lifetimes, which would smooth peaks and dips, are left out.", "A reflectance is a flat surface's at normal incidence, and the colour is that of its mirror reflection in daylight. They and ε are means over polarisations. The film is free-standing and has that mean ε, and the sunlight is AM1.5G. The sphere is far smaller than the wavelength, and a value for a range is a mean over photon energy. The dip is the lowest clear local minimum from 390 to 750 nm, and its place is only rough.", "These are the figures of the magnetic order that is given, and can change much with that order. The plasma energy and colour can be far off if the moments are false.", "The lowest plasmon is taken as the first energy at which ε₁ rises through zero with an ε₂ under 2, or under 5 if that zero is sharp.", "The remaining notes are on the crystal's structure and ground state.", "r²SCAN puts the magnetic metals Cr, Fe and Co too low in energy beside many of their compounds, so one that has been made can seem unstable, most of all where that element is among its competing phases.", "r²SCAN can give a metal moments that are too large, or that the real one lacks, and can choose the wrong order."], "structure": {"cell": {"a": 6.759}, "sites": [["Nb", "4a", 0, 0, 0], ["Co", "16e", 0.6257, 0.6257, 0.6257], ["Au", "4c", 0.25, 0.25, 0.25]], "relaxed_in": "r²SCAN", "starting_structure": "a calculated one from the Alexandria database"}, "values": {"unscreened_plasma_energy_of_free_electrons_eV": 3.1, "lowest_plasmon_eV": null, "interband_onset_eV": null, "reflectance_percent": {"450 nm": 59, "550 nm": 55, "633 nm": 59, "650 nm": 60}, "permittivity_at_633_nm": {"ε1": -2.6, "ε2": 25}, "dip_in_reflectance": {"wavelength_nm": 530, "reflectance_percent": 55}, "interband_ε2": {"0.5 eV": 98, "0.75 eV": 47, "1 eV": 47, "1.25 eV": 40, "1.5 eV": 38, "2 eV": 24, "3 eV": 17, "5 eV": 9.3}, "plasmonic_quality_−ε1/ε2_at_633_nm": 0.1, "colour_CIELAB": {"L*": 80, "a*": 3, "b*": -2, "C*": 3}, "sunlight_absorbed_by_an_opaque_piece_percent": 39, "daylight_through_a_10_nm_film_percent": 19, "absorption_of_a_small_sphere_in_water_um2_per_um3": {"400 to 700 nm": 12, "700 to 1350 nm": 3.7}, "mean_interband_ε2_from_800_to_2500_nm": 49}, "ground_state": {"method": "r²SCAN", "program": "dft", "energy_above_hull_meV_per_atom": 22, "magnetic_order": "ferrimagnetic"}, "notes_on_the_results": {"notes": ["The mean ε₁ first rises through zero at 0.82 eV, but with an ε₂ of 46 that is too damped to count as a plasmon. The mean ε has no plasmon up to 24 eV.", "The mean ε₂ of the transitions between bands is already over 1 at 0.3 eV, the lowest energy that is looked at, so no onset is given.", "The absorption of a small sphere of it in water has no strong, clear peak between 0.5 and 5 eV, but rises to 56 μm² per μm³ by 5 eV. The sphere's plasmon needs ε₁ near −3.5 and a small ε₂."]}, "run_times": {"this_property": ["r²SCAN single point with independent-particle optics (6 atoms, 11×11×11 k-mesh, 105 bands, k·p interpolation between the k-points, spin-polarised): 89 s on 4 vCPUs (AMD EPYC)."]}}